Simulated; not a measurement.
{"formula": "K3Y3TcO8", "space_group": "R-3m", "property": "band gap", "method": {"name": "HSE06, without phonons or spin–orbit coupling", "program": "dft", "known_error": "In our one test on a magnet of a 4d or 5d metal HSE06's gap was about 2 eV wider than the measured one, and in 44 magnetic insulators of 3d metals it missed by 0.7 eV on average."}, "notes": ["Whether the gap is direct is judged in the zone of the magnetic cell, which is twice as large as the crystal's primitive cell and folds its bands.", "Excitations within a partly filled d shell can absorb light far below this gap.", "The remaining notes are on the crystal's structure and ground state.", "r²SCAN can choose the wrong magnetic order, or give one to a crystal that really has none."], "structure": {"cell": {"a": 6.726, "c": 18.643}, "sites": [["K", "9d", 0.5, 0, 0.5], ["Y", "9e", 0.5, 0, 0], ["Tc", "3a", 0, 0, 0], ["O", "6c", 0, 0, 0.2723], ["O", "18h", 0.1525, 0.8475, 0.0578]], "relaxed_in": "r²SCAN", "starting_structure": "a calculated one from the Alexandria database"}, "values": {"band_gap_eV": 3.45, "gap_type": "indirect", "least_direct_gap_eV": 3.66}, "ground_state": {"method": "r²SCAN", "program": "dft", "energy_above_hull_meV_per_atom": 21, "band_gap_eV": 2.09, "magnetic_order": "antiferromagnetic"}, "run_times": {"this_property": ["HSE06 single point with band energies (30 atoms, 18 k-points, bands at 7 k-points, spin-polarised): 81 s on 16 vCPUs (AMD EPYC)."]}}